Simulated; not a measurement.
{"formula": "Ba3Ca2Bi4", "space_group": "C2/m", "property": "optical response and colour of a metal", "method": {"name": "r²SCAN+rVV10", "program": "dft", "known_error": "In our tests on 21 metals, its reflectance near 633 nm missed the measured one by 4 percentage points in the median, but by 19 to 28 in copper, TiN and AuAl₂, and in an earlier test by 38 in VN."}, "notes": ["The spectrum is that of independent particles, without local fields or spin–orbit coupling. The free electrons' damping isn't calculated, but taken as 0.1 eV. The transitions between bands are smeared by 0.1 eV, and their lifetimes, which would smooth peaks and dips, are left out.", "A reflectance is a flat surface's at normal incidence, and the colour is that of its mirror reflection in daylight. They and ε are means over polarisations. The film is free-standing and has that mean ε, and the sunlight is AM1.5G. The sphere is far smaller than the wavelength, and a value for a range is a mean over photon energy."], "caution": "Some of these results are doubtful; see the notes after them.", "values": {"unscreened_plasma_energy_of_free_electrons_eV": null, "polarisation_of_plasmon_and_onset": "none, as they are those of the mean ε", "lowest_plasmon_eV": null, "interband_onset_eV": null, "reflectance_percent": {"450 nm": 42, "550 nm": 43, "633 nm": 40, "650 nm": 39}, "permittivity_at_633_nm": {"ε1": 17, "ε2": 7.4}, "interband_ε2": {"0.5 eV": 2.5, "0.75 eV": 2.6, "1 eV": 1.6, "1.25 eV": 1.6, "1.5 eV": 1.8, "2 eV": 8.5, "3 eV": 12, "5 eV": 6.1}, "colour_CIELAB": {"L*": 71, "a*": -2, "b*": 0, "C*": 2}, "sunlight_absorbed_by_an_opaque_piece_percent": 65, "daylight_through_a_10_nm_film_percent": 31, "width_of_hyperbolic_range_eV": 0.07, "absorption_of_a_small_sphere_in_water_um2_per_um3": {"400 to 700 nm": 10, "700 to 1350 nm": 1.2}, "mean_interband_ε2_from_800_to_2500_nm": 2.0}, "structure": {"cell": {"a": 18.268, "b": 5.332, "c": 7.804, "beta": 108.86}, "sites": [["Ba", "2a", 0, 0, 0], ["Ba", "4i", 0.1372, 0, 0.5707], ["Ca", "4i", 0.3304, 0, 0.9946], ["Bi", "4i", 0.2147, 0, 0.2169], ["Bi", "4i", 0.4974, 0, 0.6932]], "relaxed_in": "r²SCAN+rVV10", "starting_structure": "a calculated one from the Alexandria database"}, "ground_state": {"method": "r²SCAN+rVV10", "program": "dft", "energy_above_hull_meV_per_atom": 70, "magnetic_order": "none"}, "notes_on_the_results": {"notes": ["In this method it is a semimetal, whose few free carriers depend on how the Fermi level is smeared. Their plasma energy comes out about 1.1 eV (1.7 along c, 0.9 along b and 0.4 perpendicular to the bc plane), which is too rough to count as a value, and the plasmon gets none either.", "Up to 8 eV, the mean ε₂ of the transitions between bands has a local peak of 14 at 2.6 eV. It is already over 1 at 0.3 eV, the lowest energy that is looked at, so no onset is given.", "At 633 nm, depending on the polarisation, the reflectance runs from 37 to 44%, a contrast of 7 points.", "The absorption of a small sphere of it in water has no strong, clear peak between 0.5 and 5 eV, but rises to 81 μm² per μm³ by 5 eV. The sphere's plasmon needs ε₁ near −3.5 and a small ε₂.", "From 0.3 eV, the lowest energy that is looked at, to 0.37 eV the crystal is hyperbolic: ε₁ is negative for one polarisation and positive for another, and in both larger in size than ε₂. The loss matters least at 0.30 eV, where ε is −22 + 16i along c and 7.3 + 3.1i perpendicular to the bc plane. Its upper end is set by the negative ε₁, and just beyond it ε is −8.6 + 9.1i at 5° from c."]}, "run_times": {"this_property": ["r²SCAN+rVV10 single point with independent-particle optics (9 atoms, 200 k-points, 100-point k-mesh for the optics, 175 bands, k·p interpolation between the k-points): 65 s on 16 vCPUs (AMD EPYC)."]}}